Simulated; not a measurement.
{"film": "amorphous GeSe₂", "gas": "HCl", "bond": "Ge–Se", "reaction": "Ge–Se + HCl → Ge–Cl + H–Se", "method": "Plane-wave PAW DFT in VASP 6.6.1, at Γ, in fixed periodic cells with one molecule and no spin. The learned potential PET-MAD, with D3(BJ), proposed paths from each bond's roomiest sides, chose the bonds that DFT repeats, and chose the optimiser's steps. r²SCAN+rVV10 converged every minimum and saddle on its own forces at 400 eV, and relaxed down both sides of each saddle. Vibrations, and the energies that an outcome or a doubt quotes, are also at those settings. The other energies are single points at those structures, at 600 eV and with harder PAW datasets for most non-metals, in r²SCAN+rVV10, r²SCAN, rev-vdW-DF2 and PBE0-D3(BJ), of which the last three may prefer other structures. The top and the products were also tried as a triplet and with opposed spins, in r²SCAN+rVV10.", "cells": "The film is modelled by 6 periodic cells, with no surface, which were chosen from 10 for a low energy and a wide gap. First a learned NEP potential quenched them from the melt at a median of about 0.5 K/ps under 0.3 GPa, and the learned PET-MAD-S 1.6 annealed those. r²SCAN, in an earlier build of our DFT code, then aged each by keeping whichever of over 100 local disturbances lowered it, and r²SCAN+rVV10 relaxed it to zero stress. This record uses 3 of them, with their atoms relaxed again in VASP.", "atoms_in_a_cell": {"Ge": 34, "Se": 68}, "check_against_measurements": "These reactions missed our check against the literature, which is thin, and covers only H₂O and H₂ at Si–O, Ge–O, Si–Si and Si–N. With zero-point energies, r²SCAN+rVV10's lowest energies of reaction were 0.5 to 1.6 eV under four measured enthalpies, in silica, a sodium silicate and amorphous silicon, with one sign right. That mean error of 1.1 eV, or 530% of their size, misses both our first mark of 35% and the looser 0.3 eV that replaced it. Looking afterwards, we found each measured value between our lowest and typical ones, so these quickly made cells' most strained bonds are probably weaker than those that such measurements see. Only two of three measured orders were right, as H₂ came out harder to free from silicon than from its nitride. Two barriers met their mark of 25% on average, which says little: H₂'s release from silicon was 36% too high, and SiO₂'s typical barrier for H₂O matched a value that a model only extrapolates from the growth of cracks.", "known_errors": "In 14 such reactions of small molecules, all four functionals put the top too low against CCSD(T), by 0.16 to 0.23 eV on average (12 to 18%). So their agreement doesn't bound the error, and a rate may be 10³ to 10⁴ times too high at 25 °C, though tunnelling would raise the true one. Their energies of reaction were 0.03 to 0.05 eV off (4 to 8%). At 26 bonds in films, none of them a sulphide or selenide, our second DFT code agreed in r²SCAN+rVV10 to about 0.01 eV (1 to 2%). So did a 2×2×2 mesh, but for In₂O₃ and silicon's Si–Si, where it was 0.05 to 0.08 eV higher (3 to 13%). The search can miss the molecule's lowest pose near a bond, which leaves a barrier too low. The rest is by the learned potential. In a cell twice as wide, tops moved by 0.05 eV on average (3%) and products by 0.08 eV (13%), mostly down. The choice of random bonds leaves a typical value unsure by about 0.2 eV (11% of a top, and 27% of an energy of reaction), and a lowest value depends on these cells' few most strained bonds. In eight cases of silicon's compounds with no metal, a search with twice the effort moved no lowest or median top or energy of reaction by over 0.07 eV (7% of their mean size).", "definitions": "The molecule H–Y splits across one of the film's bonds M–X, to give M–Y and X–H. Here M is Ge, X is Se, and Y is the molecule's Cl. Energies over the free gas include the strain of making room in a cell of fixed volume, which a surface would spare, and which can outweigh the bonds' own energies in a dense film or for a large molecule. The molecule reacts alone, inside the film. A second molecule, a surface, a charge or a radical can lower the barrier greatly. Other reactions, as where H goes to an atom that isn't bonded to M, weren't searched, and may be easier or end lower. These products too may lie lower once they have moved further apart. The top is the path's highest saddle, and the barrier counts from the lowest minimum found before it, which is usually the intact molecule near the bond or bound to M. Its way through the film to that minimum isn't included, and may be the slower step. The potential also proposed other forms of the molecule and of the products near the path's two ends, and the ways between those and the path weren't followed. The energy of reaction is that of the products' lowest form found. Where the film relaxed lower once the gas was taken away, energies count from that. Rates are for one bond, by harmonic transition-state theory, with no tunnelling or back reaction. Only the molecule, M, X and X's own H vibrate, none more softly than 60 cm⁻¹. A prefactor goes with the barrier as given, and so holds the zero-point term. The rate at 1 bar is the rate once there times the chance that a molecule is there, in equilibrium with an ideal gas, and free energies have each gas at 1 bar. The film needn't last at these temperatures.", "search": "The cells have 393 such bonds. The potential searched 24 at random, and 24 more whose tops or products were their cell's lowest in a quicker look at the rest. At the random ones it found a saddle at 21, other bonds reacting too or instead at 2 and products that didn't last at 1. Those counts aren't DFT's. At each bond with a barrier the potential then tried eight more poses of the intact molecule, and any in which the film had moved far or settled was passed over. DFT relaxed the lowest if it looked likely to add at least 0.08 eV and a tenth to the barrier, beyond any lasting change of the film at the path's start. ", "summary_eV": {"the lowest top over the free gas": {"r²SCAN+rVV10": 0.25, "r²SCAN": 0.52, "rev-vdW-DF2": 0.14, "PBE0-D3(BJ)": 0.17}, "the barrier at the bond with the lowest top": {"r²SCAN+rVV10": 0.67, "r²SCAN": 0.7, "rev-vdW-DF2": 0.57, "PBE0-D3(BJ)": 0.61}, "the lowest energy of reaction": {"r²SCAN+rVV10": -0.33, "r²SCAN": -0.09, "rev-vdW-DF2": -0.36, "PBE0-D3(BJ)": -0.29}, "a typical top over the free gas": {"r²SCAN+rVV10": 1.01, "r²SCAN": 1.28, "rev-vdW-DF2": 0.82, "PBE0-D3(BJ)": 1.11, "note": "It's over 3 bonds."}, "a typical barrier": {"r²SCAN+rVV10": 0.93, "r²SCAN": 0.94, "rev-vdW-DF2": 0.76, "PBE0-D3(BJ)": 1.08, "note": "It's over 3 bonds."}, "a typical energy of reaction": {"r²SCAN+rVV10": 0.35, "r²SCAN": 0.62, "rev-vdW-DF2": 0.3, "PBE0-D3(BJ)": 0.29, "note": "It's over 3 bonds."}}, "methods_agree_on": {"the sign of the lowest energy of reaction": true, "the sign of a typical energy of reaction": true, "the order of the bonds' tops": false, "the order of their energies of reaction": false}, "bonds": [{"cell": 1, "atoms_M_and_X": [29, 87], "chosen_for": "being typical", "outcome": "The path has one saddle. The barrier counts from another minimum of the molecule's, which lies 0.04 eV under the path's start.", "over_the_free_gas_and_the_bare_film_eV": {"before the top": {"r²SCAN+rVV10": 0.44, "r²SCAN": 0.71, "rev-vdW-DF2": 0.4, "PBE0-D3(BJ)": 0.33}, "top": {"r²SCAN+rVV10": 1.09, "r²SCAN": 1.38, "rev-vdW-DF2": 0.93, "PBE0-D3(BJ)": 1.13}, "products": {"r²SCAN+rVV10": 0.39, "r²SCAN": 0.68, "rev-vdW-DF2": 0.39, "PBE0-D3(BJ)": 0.27}}, "barrier_eV": {"r²SCAN+rVV10": 0.65, "r²SCAN": 0.67, "rev-vdW-DF2": 0.53, "PBE0-D3(BJ)": 0.8}, "r²SCAN+rVV10": {"zero-point_energies_to_add_eV": {"before the top": 0.04, "top": -0.02, "products": 0.05}, "top's_imaginary_wavenumber_with_the_rest_of_the_film_held_per_cm": 315, "bare_film": {"M's_neighbours_Å": "Se 2.36, Se 2.37, Se 2.38, Se 2.41", "X's_neighbours_Å": "Ge 2.35, Ge 2.36", "angles_at_X_from_M_degrees": [102], "distances_Å": {"M–X": 2.36}, "Bader_charges": {"M": 0.96, "X": -0.49}, "gap_at_Γ_eV": {"r²SCAN+rVV10": 1.29, "PBE0-D3(BJ)": 2.59}}, "before the top": {"distances_Å": {"M–X": 2.38, "M–Y": 3.42, "Y–H": 1.35, "X–H": 3.31}, "Bader_charges": {"M": 0.97, "X": -0.46, "Y": -0.44, "H": 0.32}, "Y's_neighbours_Å": "H 1.35", "gap_at_Γ_eV": {"r²SCAN+rVV10": 1.31, "PBE0-D3(BJ)": 2.52}}, "top": {"distances_Å": {"M–X": 2.57, "M–Y": 2.67, "Y–H": 1.8, "X–H": 1.58}, "Bader_charges": {"M": 1.01, "X": -0.3, "Y": -0.58, "H": 0.18}, "gap_at_Γ_eV": {"r²SCAN+rVV10": 0.87, "PBE0-D3(BJ)": 2.08}}, "products": {"distances_Å": {"M–X": 3.09, "M–Y": 2.18, "Y–H": 4.55, "X–H": 1.48}, "Bader_charges": {"M": 1.18, "X": -0.17, "Y": -0.56, "H": -0.02}, "Y's_neighbours_Å": "Ge 2.18", "gap_at_Γ_eV": {"r²SCAN+rVV10": 1.33, "PBE0-D3(BJ)": 2.61}}, "atoms_about_M_at_the_top_Å": "Ge(M) 0.00 0.00 0.00; Se 0.06 0.20 -2.41; Se 1.68 1.47 0.94; Se 0.96 -2.16 0.56; Se(X) -2.07 1.51 -0.18; H(H) -2.26 0.70 1.16; Cl(Y) -1.33 -0.36 2.29; Ge -1.63 3.40 1.26; Se -4.52 -0.66 2.25", "rates": {"25 °C": {"log10_prefactor_per_s": 13.6, "log10_rate_once_there_per_s": 2.6, "log10_rate_at_1_bar_per_s": -12.6, "its_range_over_the_methods": [-17.5, -10.0], "free_energy_of_reaction_eV": 0.86}, "400 °C": {"log10_prefactor_per_s": 13.3, "log10_rate_once_there_per_s": 8.4, "log10_rate_at_1_bar_per_s": -2.5, "its_range_over_the_methods": [-4.7, -1.3], "free_energy_of_reaction_eV": 1.4}, "900 °C": {"log10_prefactor_per_s": 13.2, "log10_rate_once_there_per_s": 10.4, "log10_rate_at_1_bar_per_s": 1.1, "its_range_over_the_methods": [-0.1, 1.8], "free_energy_of_reaction_eV": 2.08}}}}, {"cell": 2, "atoms_M_and_X": [12, 94], "chosen_for": "a low top", "outcome": "The path has one saddle. The barrier counts from another minimum of the molecule's, which lies 0.08 eV under the path's start.", "over_the_free_gas_and_the_bare_film_eV": {"before the top": {"r²SCAN+rVV10": -0.42, "r²SCAN": -0.18, "rev-vdW-DF2": -0.43, "PBE0-D3(BJ)": -0.44}, "top": {"r²SCAN+rVV10": 0.25, "r²SCAN": 0.52, "rev-vdW-DF2": 0.14, "PBE0-D3(BJ)": 0.17}, "products": {"r²SCAN+rVV10": -0.04, "r²SCAN": 0.23, "rev-vdW-DF2": -0.08, "PBE0-D3(BJ)": -0.14}}, "barrier_eV": {"r²SCAN+rVV10": 0.67, "r²SCAN": 0.7, "rev-vdW-DF2": 0.57, "PBE0-D3(BJ)": 0.61}, "r²SCAN+rVV10": {"zero-point_energies_to_add_eV": {"before the top": 0.03, "top": 0.0, "products": 0.04}, "top's_imaginary_wavenumber_with_the_rest_of_the_film_held_per_cm": 41, "bare_film": {"M's_neighbours_Å": "Se 2.50, Se 2.52, Se 2.53", "X's_neighbours_Å": "Ge 2.32, Ge 2.50", "angles_at_X_from_M_degrees": [93], "distances_Å": {"M–X": 2.5}, "Bader_charges": {"M": 0.7, "X": -0.56}, "gap_at_Γ_eV": {"r²SCAN+rVV10": 1.28, "PBE0-D3(BJ)": 2.39}}, "before the top": {"distances_Å": {"M–X": 2.51, "M–Y": 7.86, "Y–H": 1.29, "X–H": 5.74}, "Bader_charges": {"M": 0.7, "X": -0.56, "Y": -0.35, "H": 0.32}, "Y's_neighbours_Å": "H 1.29", "gap_at_Γ_eV": {"r²SCAN+rVV10": 1.27, "PBE0-D3(BJ)": 2.39}}, "top": {"distances_Å": {"M–X": 3.29, "M–Y": 2.95, "Y–H": 1.42, "X–H": 1.92}, "Bader_charges": {"M": 0.75, "X": -0.53, "Y": -0.48, "H": 0.32}, "gap_at_Γ_eV": {"r²SCAN+rVV10": 1.41, "PBE0-D3(BJ)": 2.62}}, "products": {"distances_Å": {"M–X": 3.42, "M–Y": 2.31, "Y–H": 2.24, "X–H": 1.49}, "Bader_charges": {"M": 0.81, "X": -0.18, "Y": -0.6, "H": 0.02}, "Y's_neighbours_Å": "Ge 2.31", "gap_at_Γ_eV": {"r²SCAN+rVV10": 1.25, "PBE0-D3(BJ)": 2.43}}, "atoms_about_M_at_the_top_Å": "Ge(M) 0.00 0.00 0.00; Se 1.01 -2.28 -0.28; Se 0.93 1.31 -2.00; H(H) -2.40 -0.39 -1.46; Se 2.41 0.84 1.36; Cl(Y) -1.86 -1.71 -1.53; Se(X) -2.69 1.48 -1.17; Ge -3.82 1.04 0.75", "rates": {"25 °C": {"log10_prefactor_per_s": 12.1, "log10_rate_once_there_per_s": 0.8, "log10_rate_at_1_bar_per_s": 0.6, "its_range_over_the_methods": [-3.3, 2.4], "free_energy_of_reaction_eV": 0.41}, "400 °C": {"log10_prefactor_per_s": 11.5, "log10_rate_once_there_per_s": 6.5, "log10_rate_at_1_bar_per_s": 3.5, "its_range_over_the_methods": [1.5, 4.4], "free_energy_of_reaction_eV": 0.94}, "900 °C": {"log10_prefactor_per_s": 11.4, "log10_rate_once_there_per_s": 8.5, "log10_rate_at_1_bar_per_s": 4.5, "its_range_over_the_methods": [3.3, 5.0], "free_energy_of_reaction_eV": 1.61}}}}, {"cell": 2, "atoms_M_and_X": [18, 50], "chosen_for": "a low top", "outcome": "The path has one saddle. The products' lowest form is 0.10 eV under the path's own end. M and X stay bonded in the products.", "over_the_free_gas_and_the_bare_film_eV": {"before the top": {"r²SCAN+rVV10": -0.15, "r²SCAN": 0.1, "rev-vdW-DF2": -0.15, "PBE0-D3(BJ)": -0.26}, "top": {"r²SCAN+rVV10": 0.36, "r²SCAN": 0.62, "rev-vdW-DF2": 0.39, "PBE0-D3(BJ)": 0.33}, "products": {"r²SCAN+rVV10": -0.1, "r²SCAN": 0.15, "rev-vdW-DF2": -0.05, "PBE0-D3(BJ)": -0.09}}, "barrier_eV": {"r²SCAN+rVV10": 0.51, "r²SCAN": 0.52, "rev-vdW-DF2": 0.54, "PBE0-D3(BJ)": 0.59}, "r²SCAN+rVV10": {"zero-point_energies_to_add_eV": {"before the top": 0.03, "top": -0.04, "products": 0.04}, "top's_imaginary_wavenumber_with_the_rest_of_the_film_held_per_cm": 273, "bare_film": {"M's_neighbours_Å": "Se 2.44, Se 2.48", "X's_neighbours_Å": "Ge 2.37, Ge 2.44", "angles_at_X_from_M_degrees": [94], "distances_Å": {"M–X": 2.44}, "Bader_charges": {"M": 0.7, "X": -0.53}, "gap_at_Γ_eV": {"r²SCAN+rVV10": 1.28, "PBE0-D3(BJ)": 2.39}}, "before the top": {"distances_Å": {"M–X": 2.49, "M–Y": 4.48, "Y–H": 1.33, "X–H": 2.11}, "Bader_charges": {"M": 0.71, "X": -0.55, "Y": -0.43, "H": 0.32}, "Y's_neighbours_Å": "H 1.33", "gap_at_Γ_eV": {"r²SCAN+rVV10": 1.29, "PBE0-D3(BJ)": 2.4}}, "top": {"distances_Å": {"M–X": 2.58, "M–Y": 2.59, "Y–H": 1.56, "X–H": 1.73}, "Bader_charges": {"M": 0.8, "X": -0.45, "Y": -0.5, "H": 0.27}, "gap_at_Γ_eV": {"r²SCAN+rVV10": 1.24, "PBE0-D3(BJ)": 2.33}}, "products": {"distances_Å": {"M–X": 2.92, "M–Y": 2.26, "Y–H": 2.88, "X–H": 1.48}, "Bader_charges": {"M": 0.88, "X": -0.18, "Y": -0.61, "H": -0.02}, "Y's_neighbours_Å": "Ge 2.26", "gap_at_Γ_eV": {"r²SCAN+rVV10": 1.4, "PBE0-D3(BJ)": 2.51}}, "atoms_about_M_at_the_top_Å": "Ge(M) 0.00 0.00 0.00; Se -0.91 -2.22 0.51; H(H) -0.82 1.43 1.87; Se(X) -1.92 1.63 0.55; Cl(Y) 0.46 0.76 2.44; Ge -0.68 3.53 -0.32", "rates": {"25 °C": {"log10_prefactor_per_s": 13.6, "log10_rate_once_there_per_s": 4.9, "log10_rate_at_1_bar_per_s": 0.0, "its_range_over_the_methods": [-4.3, 0.6], "free_energy_of_reaction_eV": 0.34}, "400 °C": {"log10_prefactor_per_s": 13.0, "log10_rate_once_there_per_s": 9.2, "log10_rate_at_1_bar_per_s": 3.1, "its_range_over_the_methods": [1.2, 3.3], "free_energy_of_reaction_eV": 0.84}, "900 °C": {"log10_prefactor_per_s": 12.9, "log10_rate_once_there_per_s": 10.7, "log10_rate_at_1_bar_per_s": 4.3, "its_range_over_the_methods": [3.2, 4.5], "free_energy_of_reaction_eV": 1.47}}}}, {"cell": 2, "atoms_M_and_X": [27, 52], "chosen_for": "low products", "outcome": "The path has 3 saddles. The products' lowest form is 0.36 eV under the path's own end.", "over_the_free_gas_and_the_bare_film_eV": {"before the top": {"r²SCAN+rVV10": -0.42, "r²SCAN": -0.18, "rev-vdW-DF2": -0.44, "PBE0-D3(BJ)": -0.44}, "top": {"r²SCAN+rVV10": 0.44, "r²SCAN": 0.69, "rev-vdW-DF2": 0.33, "PBE0-D3(BJ)": 0.52}, "products": {"r²SCAN+rVV10": -0.33, "r²SCAN": -0.09, "rev-vdW-DF2": -0.36, "PBE0-D3(BJ)": -0.29}}, "barrier_eV": {"r²SCAN+rVV10": 0.86, "r²SCAN": 0.87, "rev-vdW-DF2": 0.76, "PBE0-D3(BJ)": 0.96}, "r²SCAN+rVV10": {"zero-point_energies_to_add_eV": {"before the top": 0.03, "top": 0.0, "products": 0.05}, "top's_imaginary_wavenumber_with_the_rest_of_the_film_held_per_cm": 386, "each_step's_start,_saddle_and_end_over_the_path's_start,_at_the_search's_settings,_eV": [[0.0, 0.87, 0.75], [0.75, 0.77, 0.66], [0.66, 0.71, 0.46]], "bare_film": {"M's_neighbours_Å": "Se 2.37, Se 2.38, Se 2.39, Se 2.40", "X's_neighbours_Å": "Ge 2.40, Ge 2.40", "angles_at_X_from_M_degrees": [79], "distances_Å": {"M–X": 2.4}, "Bader_charges": {"M": 0.99, "X": -0.5}, "gap_at_Γ_eV": {"r²SCAN+rVV10": 1.28, "PBE0-D3(BJ)": 2.39}}, "before the top": {"distances_Å": {"M–X": 2.41, "M–Y": 4.35, "Y–H": 1.3, "X–H": 2.51}, "Bader_charges": {"M": 0.99, "X": -0.52, "Y": -0.36, "H": 0.32}, "Y's_neighbours_Å": "H 1.30", "gap_at_Γ_eV": {"r²SCAN+rVV10": 1.27, "PBE0-D3(BJ)": 2.39}}, "top": {"distances_Å": {"M–X": 2.5, "M–Y": 3.29, "Y–H": 2.18, "X–H": 1.51}, "Bader_charges": {"M": 1.01, "X": -0.16, "Y": -0.68, "H": 0.1}, "gap_at_Γ_eV": {"r²SCAN+rVV10": 1.16, "PBE0-D3(BJ)": 2.28}}, "products": {"distances_Å": {"M–X": 4.57, "M–Y": 2.17, "Y–H": 3.14, "X–H": 1.48}, "Bader_charges": {"M": 1.2, "X": -0.14, "Y": -0.54, "H": -0.05}, "Y's_neighbours_Å": "Ge 2.17", "gap_at_Γ_eV": {"r²SCAN+rVV10": 1.29, "PBE0-D3(BJ)": 2.38}}, "atoms_about_M_at_the_top_Å": "Ge(M) 0.00 0.00 0.00; Se -0.05 -1.84 -1.43; Se 1.05 1.97 -0.70; Se 1.21 -0.58 2.01; Se(X) -2.13 0.27 1.28; H(H) -2.34 1.59 0.58; Ge -0.50 0.62 3.12; Cl(Y) -2.44 1.52 -1.60", "rates": {"25 °C": {"log10_prefactor_per_s": 12.5, "log10_rate_once_there_per_s": -2.0, "log10_rate_at_1_bar_per_s": -2.1, "its_range_over_the_methods": [-6.0, -0.5], "free_energy_of_reaction_eV": 0.14}, "400 °C": {"log10_prefactor_per_s": 12.2, "log10_rate_once_there_per_s": 5.8, "log10_rate_at_1_bar_per_s": 2.6, "its_range_over_the_methods": [0.7, 3.4], "free_energy_of_reaction_eV": 0.68}, "900 °C": {"log10_prefactor_per_s": 12.1, "log10_rate_once_there_per_s": 8.5, "log10_rate_at_1_bar_per_s": 4.2, "its_range_over_the_methods": [3.1, 4.7], "free_energy_of_reaction_eV": 1.35}}}}, {"cell": 2, "atoms_M_and_X": [34, 51], "chosen_for": "being typical", "outcome": "The path has 2 saddles. The barrier counts from another minimum of the molecule's, which lies 0.08 eV under the path's start. The products' lowest form is 0.15 eV under the path's own end.", "over_the_free_gas_and_the_bare_film_eV": {"before the top": {"r²SCAN+rVV10": -0.42, "r²SCAN": -0.18, "rev-vdW-DF2": -0.44, "PBE0-D3(BJ)": -0.46}, "top": {"r²SCAN+rVV10": 0.79, "r²SCAN": 1.04, "rev-vdW-DF2": 0.62, "PBE0-D3(BJ)": 0.86}, "products": {"r²SCAN+rVV10": 0.26, "r²SCAN": 0.52, "rev-vdW-DF2": 0.25, "PBE0-D3(BJ)": 0.19}}, "barrier_eV": {"r²SCAN+rVV10": 1.21, "r²SCAN": 1.23, "rev-vdW-DF2": 1.06, "PBE0-D3(BJ)": 1.32}, "r²SCAN+rVV10": {"zero-point_energies_to_add_eV": {"before the top": 0.03, "top": 0.0, "products": 0.05}, "top's_imaginary_wavenumber_with_the_rest_of_the_film_held_per_cm": 254, "each_step's_start,_saddle_and_end_over_the_path's_start,_at_the_search's_settings,_eV": [[0.0, 1.13, 0.98], [0.98, 1.11, 0.75]], "bare_film": {"M's_neighbours_Å": "Se 2.37, Se 2.38, Se 2.38, Se 2.39", "X's_neighbours_Å": "Ge 2.37, Ge 2.38", "angles_at_X_from_M_degrees": [80], "distances_Å": {"M–X": 2.38}, "Bader_charges": {"M": 1.0, "X": -0.5}, "gap_at_Γ_eV": {"r²SCAN+rVV10": 1.28, "PBE0-D3(BJ)": 2.39}}, "before the top": {"distances_Å": {"M–X": 2.38, "M–Y": 3.97, "Y–H": 1.3, "X–H": 5.39}, "Bader_charges": {"M": 1.0, "X": -0.5, "Y": -0.36, "H": 0.3}, "Y's_neighbours_Å": "H 1.30", "gap_at_Γ_eV": {"r²SCAN+rVV10": 1.29, "PBE0-D3(BJ)": 2.39}}, "top": {"distances_Å": {"M–X": 2.5, "M–Y": 2.57, "Y–H": 2.04, "X–H": 1.54}, "Bader_charges": {"M": 1.09, "X": -0.24, "Y": -0.62, "H": 0.12}, "gap_at_Γ_eV": {"r²SCAN+rVV10": 1.16, "PBE0-D3(BJ)": 2.27}}, "products": {"distances_Å": {"M–X": 3.38, "M–Y": 2.19, "Y–H": 4.58, "X–H": 1.48}, "Bader_charges": {"M": 1.2, "X": -0.15, "Y": -0.54, "H": -0.03}, "Y's_neighbours_Å": "Ge 2.19", "gap_at_Γ_eV": {"r²SCAN+rVV10": 1.27, "PBE0-D3(BJ)": 2.39}}, "atoms_about_M_at_the_top_Å": "Ge(M) 0.00 0.00 0.00; Se 1.48 -1.00 1.54; Se -2.39 0.33 -0.01; Se(X) 0.61 1.85 -1.57; Se 0.45 -1.70 -1.82; Cl(Y) 0.12 1.96 1.66; H(H) 0.54 2.60 -0.24; Ge -1.86 1.94 -1.65", "rates": {"25 °C": {"log10_prefactor_per_s": 12.4, "log10_rate_once_there_per_s": -8.1, "log10_rate_at_1_bar_per_s": -8.3, "its_range_over_the_methods": [-12.1, -5.6], "free_energy_of_reaction_eV": 0.73}, "400 °C": {"log10_prefactor_per_s": 12.0, "log10_rate_once_there_per_s": 3.0, "log10_rate_at_1_bar_per_s": -0.4, "its_range_over_the_methods": [-2.3, 0.9], "free_energy_of_reaction_eV": 1.28}, "900 °C": {"log10_prefactor_per_s": 11.9, "log10_rate_once_there_per_s": 6.7, "log10_rate_at_1_bar_per_s": 2.3, "its_range_over_the_methods": [1.3, 3.1], "free_energy_of_reaction_eV": 1.97}}}}, {"cell": 3, "atoms_M_and_X": [18, 79], "chosen_for": "being typical", "outcome": "The path has 2 saddles. The barrier counts from another minimum of the molecule's, which lies 0.42 eV under the path's start.", "over_the_free_gas_and_the_bare_film_eV": {"before the top": {"r²SCAN+rVV10": 0.23, "r²SCAN": 0.49, "rev-vdW-DF2": 0.2, "PBE0-D3(BJ)": 0.19}, "top": {"r²SCAN+rVV10": 1.15, "r²SCAN": 1.41, "rev-vdW-DF2": 0.89, "PBE0-D3(BJ)": 1.33}, "products": {"r²SCAN+rVV10": 0.4, "r²SCAN": 0.67, "rev-vdW-DF2": 0.28, "PBE0-D3(BJ)": 0.42}}, "barrier_eV": {"r²SCAN+rVV10": 0.92, "r²SCAN": 0.92, "rev-vdW-DF2": 0.69, "PBE0-D3(BJ)": 1.13}, "r²SCAN+rVV10": {"zero-point_energies_to_add_eV": {"before the top": 0.03, "top": 0.0, "products": 0.03}, "top's_imaginary_wavenumber_with_the_rest_of_the_film_held_per_cm": 380, "each_step's_start,_saddle_and_end_over_the_path's_start,_at_the_search's_settings,_eV": [[0.0, 0.49, -0.76], [-0.76, -0.21, -0.25]], "bare_film": {"M's_neighbours_Å": "Se 2.35, Se 2.37, Se 2.37, Se 2.38", "X's_neighbours_Å": "Ge 2.35, Ge 2.36", "angles_at_X_from_M_degrees": [107], "distances_Å": {"M–X": 2.35}, "Bader_charges": {"M": 0.99, "X": -0.47}, "gap_at_Γ_eV": {"r²SCAN+rVV10": 1.04, "PBE0-D3(BJ)": 2.25}}, "before the top": {"distances_Å": {"M–X": 2.36, "M–Y": 4.14, "Y–H": 1.35, "X–H": 4.53}, "Bader_charges": {"M": 0.98, "X": -0.46, "Y": -0.45, "H": 0.32}, "Y's_neighbours_Å": "H 1.35", "gap_at_Γ_eV": {"r²SCAN+rVV10": 1.05, "PBE0-D3(BJ)": 2.26}}, "top": {"distances_Å": {"M–X": 2.52, "M–Y": 3.01, "Y–H": 2.03, "X–H": 1.53}, "Bader_charges": {"M": 0.98, "X": -0.18, "Y": -0.66, "H": 0.11}, "gap_at_Γ_eV": {"r²SCAN+rVV10": 1.01, "PBE0-D3(BJ)": 2.2}}, "products": {"distances_Å": {"M–X": 3.75, "M–Y": 2.2, "Y–H": 3.76, "X–H": 1.52}, "Bader_charges": {"M": 1.16, "X": -0.28, "Y": -0.57, "H": 0.03}, "Y's_neighbours_Å": "Ge 2.20", "gap_at_Γ_eV": {"r²SCAN+rVV10": 1.17, "PBE0-D3(BJ)": 2.37}}, "atoms_about_M_at_the_top_Å": "Ge(M) 0.00 0.00 0.00; Se -1.25 1.27 -1.60; Se 1.61 1.14 1.35; Se 0.89 -1.49 -1.68; Se(X) -1.17 -1.71 1.43; H(H) -2.16 -0.54 1.43; Cl(Y) -2.04 1.47 1.67; Ge -1.07 -1.27 3.91; Se -4.39 -0.55 2.29", "rates": {"25 °C": {"log10_prefactor_per_s": 13.4, "log10_rate_once_there_per_s": -2.1, "log10_rate_at_1_bar_per_s": -13.7, "its_range_over_the_methods": [-18.1, -9.4], "free_energy_of_reaction_eV": 0.85}, "400 °C": {"log10_prefactor_per_s": 13.2, "log10_rate_once_there_per_s": 6.4, "log10_rate_at_1_bar_per_s": -2.9, "its_range_over_the_methods": [-4.9, -1.0], "free_energy_of_reaction_eV": 1.39}, "900 °C": {"log10_prefactor_per_s": 13.2, "log10_rate_once_there_per_s": 9.3, "log10_rate_at_1_bar_per_s": 0.9, "its_range_over_the_methods": [-0.2, 2.0], "free_energy_of_reaction_eV": 2.07}}}}], "run_times": ["r²SCAN+rVV10 relaxation of the film alone, in VASP, 3 runs (102 atoms): 829 to 2,407 s each on 16 vCPUs (Intel Xeon).", "a search for the reaction's paths with the learned potential PET-MAD and D3(BJ), 3 runs (104 atoms): 2,329 to 3,589 s each on 8 vCPUs (AMD EPYC, Intel Xeon).", "r²SCAN+rVV10 search for the saddle and its two sides, in VASP, with the learned potential PET-MAD choosing the steps, 6 runs (104 atoms): 5,621 to 23,375 s each on 16 vCPUs (AMD EPYC, Intel Xeon).", "r²SCAN+rVV10 relaxation of the products, in VASP, with the learned potential PET-MAD choosing the steps, 6 runs (104 atoms): 1,077 to 1,725 s each on 16 vCPUs (AMD EPYC, Intel Xeon).", "r²SCAN+rVV10 relaxation of the film once the gas is taken out, in VASP, with the learned potential PET-MAD choosing the steps, 7 runs (102 atoms): 488 to 1,694 s each on 16 vCPUs (AMD EPYC, Intel Xeon).", "a search for the molecule's other poses with the learned potential PET-MAD and D3(BJ), 6 runs (104 atoms): 45 to 88 s each on 4 vCPUs (AMD EPYC, Intel Xeon).", "single points in r²SCAN+rVV10, then rev-vdW-DF2, then r²SCAN, then PBE0-D3(BJ), in VASP, 22 runs (2 to 104 atoms): 176 to 10,540 s each on 16 vCPUs (AMD EPYC, Intel Xeon).", "r²SCAN+rVV10 vibrations of the reacting atoms, by finite differences, in VASP, 24 runs (102 to 104 atoms): 2,310 to 6,820 s each on 16 vCPUs (AMD EPYC, Intel Xeon).", "r²SCAN+rVV10 single points with no spin, opposed spins and as a triplet, in VASP, 12 runs (104 atoms): 1,371 to 2,468 s each on 16 vCPUs (AMD EPYC, Intel Xeon).", "r²SCAN+rVV10 relaxation of the intact molecule, in VASP, with the learned potential PET-MAD choosing the steps (104 atoms): 388 s on 16 vCPUs (AMD EPYC).", "r²SCAN+rVV10 relaxation and vibrations of the free gas, in VASP (2 atoms): 303 s on 16 vCPUs (Intel Xeon)."]}